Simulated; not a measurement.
{"material": "RhGa on GaAs(110)", "family": "metallic compounds on III–V and II–VI semiconductors", "design": {"semiconductor": "GaAs", "face": "(110)", "contact": "RhGa"}, "name": "RhGa on GaAs(110)", "semiconductor": "GaAs", "semiconductor_face": "(110)", "contact": "RhGa", "contact_structure": "relaxed from COD 1540930", "contact_space_group": "Pm-3m", "spin": "none, so any magnetic order is left out", "terminating_element": null, "segregated_element": null, "method": "Periodic cells of alternating semiconductor and contact, each with two interfaces and its own orientation of the contact, which takes the strain. The learned potential PET-MAD chose each cell's endings and arrangement. Our DFT code then relaxed all but the semiconductor's middle in r²SCAN (PAW, 480 eV). A barrier joins r²SCAN's Fermi level to the bulk's HSE06 band edges through the electrostatic potential in that middle, with spin–orbit coupling in the valence edge. It and the interface energy are means of the cell's two interfaces. The interface energy is against the bulk semiconductor and the strained contact, whose strain energy is the learned potential's, at the chemical potentials given, which are in the middle of any range that is left free, and against the pure element for any added atoms. That with no reservoir has each cell at the potentials that favour it least, of those that the two crystals allow. A relaxation has settled once its forces are under 0.12 eV/Å and the next step promises under 0.03 eV, or once they are under 0.35 eV/Å and two steps have gained under 0.03 eV.", "check_against_measurements": {"summary": "This method failed its comparison with measurements on such contacts. Against 47 published barriers of cleanly laid contacts on III–V crystals, nearly all pure metals and two on an antimony-covered face, it was 0.30 eV off (root mean square), and 0.19 eV too low on average. The difference between two contacts on one crystal was 0.22 eV off, which is worse than the 0.17 eV of predicting none, though the difference between two semiconductors under one metal did beat that. These compounds, the ordered alloys and interface energies are unchecked. So these values are this method's, and aren't known to be a real contact's.", "properties": {}}, "notes": ["arsenic's chemical potential is against its layers as r²SCAN relaxed them, which lie much further apart than in grey arsenic", "every interface is clean and at 0 K; the search lets the outer 3 to 4 Å of each crystal mix, which for a reactive metal can take up most or all of the contact, as that may be only 11 Å thick", "the search is short and can miss the lowest arrangement, and the barriers have no image lowering or band bending", "the k-mesh is shifted to leave out the zone's centre, so states at a band's very edge aren't sampled; a negative barrier means that the Fermi level lies in the band, and its size is rough", "VASP supplied the band edges' small steps from the k-mesh to the true extrema, and the spin–orbit shift"], "electron_barrier_eV": 0.7, "hole_barrier_eV": 0.53, "hse06_band_gap_eV": 1.23, "interface_energy_J_per_m2": 1.04, "interface_energy_with_no_reservoir_J_per_m2": 1.29, "values_are": "means over the cells", "cells_without_a_result": 0, "barrier_standard_error_eV": 0.1, "barrier_standard_error_is": "from the 0.14 eV by which such a contact's cells usually scatter", "chemical_potentials_against_the_elements_eV": {"Ga": -0.45, "As": -0.45, "Rh": -1.0}, "cells": [{"contact_face": "(100)", "contact_strains_percent": [0.1, -5.6], "area_angstrom2": 68.2, "formula": "As45Ga85Rh32", "electron_barrier_eV": 0.68, "hole_barrier_eV": 0.55, "interface_energy_J_per_m2": 0.94, "k_mesh": [6, 2, 1], "largest_force_eV_per_angstrom": 0.024, "relaxation_settled": true, "thickest_mixed_layer_angstrom": 0.0, "contact_atoms": 72, "contact_atoms_over_3.6_angstrom_from_the_semiconductors": 56, "structure_from_the_learned_potential": {"lattice_angstrom": [[0.0, 5.671, 0.0], [-12.029, 0.0, 0.0], [4.96, 2.83, 45.286]], "species": ["Ga", "Ga", "Ga", "Ga", "Ga", "Ga", "Ga", "Ga", "Rh", "Rh", "Rh", "Rh", "Rh", "Rh", "Rh", "Rh", "Ga", "Ga", "Ga", "Ga", "Ga", "Ga", "Ga", "Ga", "As", "As", "As", "Ga", "Ga", "Ga", "Ga", "Ga", "Ga", "As", "As", "As", "As", "As", "As", "Ga", "Ga", "Ga", "Ga", "Ga", "Ga", "As", "As", "As", "Ga", "As", "Ga", "As", "Ga", "As", "Ga", "As", "Ga", "As", "Ga", "As", "Ga", "As", "Ga", "As", "Ga", "As", "Ga", "As", "Ga", "As", "Ga", "As", "Ga", "As", "Ga", "As", "Ga", "As", "Ga", "As", "Ga", "As", "Ga", "As", "Ga", "As", "Ga", "As", "Ga", "As", "As", "As", "As", "Ga", "Ga", "Ga", "Ga", "Ga", "Ga", "As", "As", "As", "As", "As", "As", "Ga", "Ga", "Ga", "Ga", "Ga", "As", "Ga", "As", "As", "Ga", "Ga", "Ga", "Ga", "Ga", "Ga", "Ga", "Ga", "Rh", "Rh", "Rh", "Rh", "Rh", "Rh", "Rh", "Rh", "Ga", "Ga", "Ga", "Ga", "Ga", "Ga", "Ga", "Ga", "Rh", "Rh", "Rh", "Rh", "Rh", "Rh", "Rh", "Rh", "Ga", "Ga", "Ga", "Ga", "Ga", "Ga", "Ga", "Ga", "Rh", "Rh", "Rh", "Rh", "Rh", "Rh", "Rh", "Rh"], "cartesian_positions_angstrom": [[-11.02, 1.975, -19.536], [-5.02, 1.975, -19.537], [-2.005, 1.967, -19.529], [-8.019, 4.807, -19.524], [-11.044, 4.802, -19.516], [-4.996, 4.802, -19.518], [-8.019, 1.977, -19.52], [-2.006, 4.801, -19.504], [-9.542, 0.539, -17.983], [-6.499, 0.54, -17.983], [-3.522, 0.57, -17.959], [-0.492, 0.57, -17.959], [-9.534, 3.418, -17.921], [-6.507, 3.417, -17.917], [-0.488, 3.357, -17.907], [-3.524, 3.356, -17.909], [-2.006, 4.838, -16.504], [-8.021, 1.935, -16.517], [-10.941, 1.971, -16.375], [-5.098, 1.972, -16.373], [-2.004, 2.01, -16.346], [-8.02, 4.757, -16.315], [-11.089, 4.773, -16.292], [-4.947, 4.774, -16.294], [-10.048, 1.529, -14.048], [-1.997, 1.202, -14.045], [-5.974, 1.522, -14.046], [-8.012, 5.703, -14.074], [-4.126, 5.507, -14.041], [-11.894, 5.512, -14.037], [-1.999, 2.762, -12.084], [-10.012, 2.889, -12.023], [-6.015, 2.889, -12.025], [-8.013, 4.318, -12.035], [-0.013, 4.214, -12.001], [-3.984, 4.214, -12.0], [-10.015, 1.421, -10.042], [-6.014, 1.421, -10.043], [-2.0, 1.41, -10.032], [0.001, 5.671, -10.018], [-4.001, 5.672, -10.018], [-8.014, 5.679, -10.005], [-10.022, 2.828, -8.025], [-6.011, 2.828, -8.025], [-2.002, 2.836, -8.023], [-4.01, 4.251, -8.022], [-12.024, 4.25, -8.021], [-8.017, 4.246, -8.018], [0.0, 0.0, -6.015], [-2.005, 1.418, -6.015], [-8.019, 0.0, -6.015], [-10.024, 1.418, -6.015], [-4.01, 0.0, -6.015], [-6.015, 1.418, -6.015], [-10.024, 2.835, -4.01], [0.0, 4.253, -4.01], [-6.015, 2.835, -4.01], [-8.019, 4.253, -4.01], [-2.005, 2.835, -4.01], [-4.01, 4.253, -4.01], [-8.019, 0.0, -2.005], [-10.024, 1.418, -2.005], [-4.01, 0.0, -2.005], [-6.015, 1.418, -2.005], [0.0, 0.0, -2.005], [-2.005, 1.418, -2.005], [-6.015, 2.835, 0.0], [-8.019, 4.253, 0.0], [-2.005, 2.835, 0.0], [-4.01, 4.253, 0.0], [-10.024, 2.835, 0.0], [-12.029, 4.253, 0.0], [-4.01, 0.0, 2.005], [-6.015, 1.418, 2.005], [0.0, 0.0, 2.005], [-2.005, 1.418, 2.005], [-8.019, 0.0, 2.005], [-10.024, 1.418, 2.005], [-2.005, 2.835, 4.01], [-4.01, 4.253, 4.01], [-10.024, 2.835, 4.01], [-12.029, 4.253, 4.01], [-6.015, 2.835, 4.01], [-8.019, 4.253, 4.01], [0.0, 0.0, 6.015], [-2.005, 1.418, 6.015], [-8.019, 0.0, 6.015], [-10.024, 1.418, 6.015], [-4.01, 0.0, 6.015], [-6.015, 1.418, 6.015], [-0.003, 4.246, 8.013], [-8.024, 4.249, 8.015], [-4.01, 4.249, 8.015], [-2.008, 2.828, 8.025], [-10.027, 2.829, 8.024], [-6.017, 2.835, 8.023], [-0.005, 5.675, 10.004], [-4.018, 5.665, 10.017], [-8.02, 5.667, 10.016], [-6.018, 1.405, 10.026], [-10.033, 1.416, 10.037], [-2.007, 1.417, 10.04], [-8.009, 4.206, 11.998], [-4.034, 4.214, 12.006], [-0.007, 4.311, 12.034], [-10.039, 2.88, 12.02], [-2.006, 2.886, 12.023], [-6.022, 2.763, 12.078], [-8.145, 5.502, 14.036], [-3.895, 5.522, 14.038], [-9.999, 1.508, 14.04], [-0.011, 5.699, 14.067], [-6.026, 1.21, 14.041], [-2.038, 1.539, 14.059], [-9.0, 4.769, 16.283], [-3.114, 4.77, 16.29], [-0.05, 4.753, 16.307], [-6.061, 2.004, 16.344], [-9.152, 1.966, 16.367], [-2.971, 1.966, 16.381], [-0.062, 1.928, 16.509], [-6.07, 4.835, 16.497], [-4.548, 3.354, 17.904], [-10.567, 3.411, 17.904], [-7.582, 3.35, 17.911], [-1.563, 3.414, 17.926], [-4.553, 0.565, 17.96], [-7.581, 0.566, 17.957], [-10.559, 0.534, 17.974], [-1.572, 0.534, 17.988], [-6.066, 4.795, 19.502], [-9.06, 4.795, 19.511], [-0.048, 1.971, 19.516], [-3.076, 4.796, 19.519], [-0.048, 4.801, 19.52], [-6.065, 1.962, 19.527], [-9.084, 1.969, 19.531], [-3.052, 1.97, 19.536], [-7.568, 3.382, 21.075], [-4.57, 3.382, 21.078], [-1.554, 3.383, 21.08], [-10.579, 3.382, 21.078], [-7.569, 0.544, 21.091], [-4.568, 0.544, 21.098], [-1.555, 0.545, 21.099], [-10.579, 0.544, 21.095], [-9.073, 4.799, 22.637], [-6.07, 4.8, 22.645], [-3.061, 4.8, 22.639], [-0.05, 4.801, 22.644], [-9.072, 1.964, 22.636], [-6.07, 1.964, 22.644], [-3.061, 1.966, 22.638], [-0.05, 1.964, 22.643], [-7.575, 3.38, 24.188], [-4.564, 3.381, 24.185], [-1.558, 3.381, 24.183], [-10.575, 3.38, 24.187], [-7.577, 0.547, 24.206], [-4.564, 0.548, 24.203], [-1.558, 0.548, 24.202], [-10.573, 0.547, 24.204]]}, "structure_relaxed_in_r2scan": {"lattice_angstrom": [[0.0, 5.671, 0.0], [-12.029, 0.0, 0.0], [4.958, 2.831, 45.282]], "species": ["Ga", "Ga", "Ga", "Ga", "Ga", "Ga", "Ga", "Ga", "Rh", "Rh", "Rh", "Rh", "Rh", "Rh", "Rh", "Rh", "Ga", "Ga", "Ga", "Ga", "Ga", "Ga", "Ga", "Ga", "As", "As", "As", "Ga", "Ga", "Ga", "Ga", "Ga", "Ga", "As", "As", "As", "As", "As", "As", "Ga", "Ga", "Ga", "Ga", "Ga", "Ga", "As", "As", "As", "Ga", "As", "Ga", "As", "Ga", "As", "Ga", "As", "Ga", "As", "Ga", "As", "Ga", "As", "Ga", "As", "Ga", "As", "Ga", "As", "Ga", "As", "Ga", "As", "Ga", "As", "Ga", "As", "Ga", "As", "Ga", "As", "Ga", "As", "Ga", "As", "Ga", "As", "Ga", "As", "Ga", "As", "As", "As", "As", "Ga", "Ga", "Ga", "Ga", "Ga", "Ga", "As", "As", "As", "As", "As", "As", "Ga", "Ga", "Ga", "Ga", "Ga", "As", "Ga", "As", "As", "Ga", "Ga", "Ga", "Ga", "Ga", "Ga", "Ga", "Ga", "Rh", "Rh", "Rh", "Rh", "Rh", "Rh", "Rh", "Rh", "Ga", "Ga", "Ga", "Ga", "Ga", "Ga", "Ga", "Ga", "Rh", "Rh", "Rh", "Rh", "Rh", "Rh", "Rh", "Rh", "Ga", "Ga", "Ga", "Ga", "Ga", "Ga", "Ga", "Ga", "Rh", "Rh", "Rh", "Rh", "Rh", "Rh", "Rh", "Rh"], "cartesian_positions_angstrom": [[-11.013, 1.97, -19.529], [-5.017, 1.971, -19.555], [-2.0, 1.958, -19.522], [-8.021, 4.814, -19.532], [-11.067, 4.804, -19.505], [-4.961, 4.805, -19.538], [-8.021, 1.976, -19.544], [-2.001, 4.797, -19.502], [-9.545, 0.548, -17.981], [-6.487, 0.55, -18.021], [-3.526, 0.567, -17.962], [-0.484, 0.567, -17.943], [-9.539, 3.439, -17.933], [-6.487, 3.439, -17.97], [-0.48, 3.33, -17.894], [-3.523, 3.328, -17.914], [-2.01, 4.799, -16.555], [-8.003, 1.972, -16.612], [-10.895, 1.98, -16.364], [-5.136, 1.978, -16.386], [-2.005, 1.975, -16.338], [-8.006, 4.786, -16.343], [-11.121, 4.771, -16.294], [-4.915, 4.769, -16.313], [-10.064, 1.531, -14.02], [-2.006, 1.17, -14.031], [-5.982, 1.542, -14.04], [-8.018, 5.696, -14.079], [-4.18, 5.492, -14.038], [-11.859, 5.486, -14.025], [-2.005, 2.746, -12.08], [-10.015, 2.894, -11.999], [-6.023, 2.896, -12.007], [-8.018, 4.328, -12.023], [-0.025, 4.205, -11.979], [-3.985, 4.209, -11.988], [-10.019, 1.42, -10.029], [-6.017, 1.42, -10.035], [-2.005, 1.416, -10.02], [-0.007, 5.675, -10.011], [-4.001, 5.674, -10.015], [-8.018, 5.684, -9.997], [-10.026, 2.832, -8.02], [-6.011, 2.831, -8.022], [-2.004, 2.844, -8.018], [-4.012, 4.254, -8.014], [-12.025, 4.254, -8.013], [-8.018, 4.246, -8.013], [0.0, 0.0, -6.015], [-2.005, 1.418, -6.015], [-8.019, 0.0, -6.015], [-10.024, 1.418, -6.015], [-4.01, 0.0, -6.015], [-6.015, 1.418, -6.015], [-10.024, 2.835, -4.01], [0.0, 4.253, -4.01], [-6.015, 2.835, -4.01], [-8.019, 4.253, -4.01], [-2.005, 2.835, -4.01], [-4.01, 4.253, -4.01], [-8.019, 0.0, -2.005], [-10.024, 1.418, -2.005], [-4.01, 0.0, -2.005], [-6.015, 1.418, -2.005], [0.0, 0.0, -2.005], [-2.005, 1.418, -2.005], [-6.015, 2.835, 0.0], [-8.019, 4.253, 0.0], [-2.005, 2.835, 0.0], [-4.01, 4.253, 0.0], [-10.024, 2.835, 0.0], [-12.029, 4.253, 0.0], [-4.01, 0.0, 2.005], [-6.015, 1.418, 2.005], [0.0, 0.0, 2.005], [-2.005, 1.418, 2.005], [-8.019, 0.0, 2.005], [-10.024, 1.418, 2.005], [-2.005, 2.835, 4.01], [-4.01, 4.253, 4.01], [-10.024, 2.835, 4.01], [-12.029, 4.253, 4.01], [-6.015, 2.835, 4.01], [-8.019, 4.253, 4.01], [0.0, 0.0, 6.015], [-2.005, 1.418, 6.015], [-8.019, 0.0, 6.015], [-10.024, 1.418, 6.015], [-4.01, 0.0, 6.015], [-6.015, 1.418, 6.015], [-0.004, 4.245, 8.011], [-8.025, 4.254, 8.012], [-4.008, 4.253, 8.013], [-2.01, 2.83, 8.022], [-10.024, 2.832, 8.018], [-6.017, 2.843, 8.017], [-0.005, 5.683, 9.995], [-4.021, 5.673, 10.011], [-8.014, 5.675, 10.009], [-6.016, 1.415, 10.018], [-10.033, 1.418, 10.026], [-2.005, 1.419, 10.035], [-7.999, 4.2, 11.973], [-4.038, 4.213, 11.987], [-0.006, 4.326, 12.02], [-10.039, 2.89, 11.995], [-2.002, 2.897, 12.006], [-6.018, 2.747, 12.076], [-8.192, 5.474, 14.02], [-3.844, 5.5, 14.035], [-9.988, 1.512, 14.006], [-0.013, 5.693, 14.075], [-6.024, 1.17, 14.025], [-2.039, 1.556, 14.047], [-8.964, 4.765, 16.287], [-3.144, 4.768, 16.31], [-0.062, 4.782, 16.337], [-6.062, 1.972, 16.333], [-9.199, 1.976, 16.352], [-2.932, 1.975, 16.39], [-0.079, 1.968, 16.604], [-6.066, 4.795, 16.549], [-4.545, 3.326, 17.901], [-10.557, 3.433, 17.913], [-7.588, 3.323, 17.9], [-1.581, 3.437, 17.976], [-4.544, 0.563, 17.957], [-7.585, 0.564, 17.941], [-10.553, 0.545, 17.967], [-1.582, 0.545, 18.021], [-6.069, 4.793, 19.498], [-9.035, 4.8, 19.496], [-0.047, 1.972, 19.536], [-3.111, 4.801, 19.536], [-0.044, 4.81, 19.525], [-6.067, 1.953, 19.518], [-9.089, 1.964, 19.522], [-3.054, 1.967, 19.551], [-7.566, 3.376, 21.053], [-4.579, 3.379, 21.076], [-1.56, 3.391, 21.082], [-10.568, 3.39, 21.05], [-7.568, 0.546, 21.084], [-4.576, 0.548, 21.111], [-1.557, 0.545, 21.121], [-10.572, 0.542, 21.084], [-9.056, 4.799, 22.626], [-6.076, 4.798, 22.642], [-3.081, 4.801, 22.648], [-0.039, 4.802, 22.637], [-9.066, 1.962, 22.634], [-6.085, 1.964, 22.649], [-3.071, 1.966, 22.639], [-0.03, 1.966, 22.628], [-7.574, 3.382, 24.19], [-4.57, 3.377, 24.192], [-1.553, 3.38, 24.156], [-10.565, 3.383, 24.166], [-7.576, 0.541, 24.223], [-4.573, 0.555, 24.224], [-1.551, 0.556, 24.196], [-10.562, 0.543, 24.201]]}}, {"contact_face": "(100)", "contact_strains_percent": [6.8, -5.6], "area_angstrom2": 91.0, "formula": "As56Ga107Rh49", "electron_barrier_eV": 0.72, "hole_barrier_eV": 0.51, "interface_energy_J_per_m2": 1.13, "rough_electron_barriers_at_the_semiconductors_upper_and_lower_faces_from_the_field_in_its_middle_eV": [0.89, 0.55], "k_mesh": [6, 2, 1], "largest_force_eV_per_angstrom": 0.116, "relaxation_settled": true, "thickest_mixed_layer_angstrom": 0.0, "contact_atoms": 99, "contact_atoms_over_3.6_angstrom_from_the_semiconductors": 72, "structure_from_the_learned_potential": {"lattice_angstrom": [[0.0, 5.671, 0.0], [-16.039, 0.0, 0.0], [4.003, -2.683, 43.57]], "species": ["Rh", "Rh", "Rh", "Rh", "Rh", "Rh", "Rh", "Rh", "Rh", "Rh", "Ga", "Ga", "Ga", "Ga", "Ga", "Ga", "Ga", "Ga", "Ga", "Ga", "Rh", "Rh", "Rh", "Rh", "Rh", "Rh", "Rh", "Rh", "Rh", "Ga", "Ga", "Ga", "Ga", "Ga", "As", "As", "As", "As", "As", "As", "As", "As", "Ga", "Ga", "Ga", "Ga", "Ga", "Ga", "Ga", "Ga", "As", "As", "As", "As", "Ga", "As", "Ga", "As", "Ga", "As", "Ga", "As", "Ga", "As", "Ga", "As", "Ga", "As", "Ga", "As", "Ga", "As", "Ga", "As", "Ga", "As", "Ga", "As", "Ga", "As", "Ga", "As", "Ga", "As", "Ga", "As", "Ga", "As", "Ga", "As", "Ga", "As", "Ga", "As", "Ga", "As", "Ga", "As", "Ga", "As", "Ga", "As", "Ga", "As", "Ga", "As", "Ga", "As", "Ga", "As", "As", "As", "As", "As", "Ga", "Ga", "Ga", "Ga", "Ga", "Ga", "Ga", "Ga", "As", "As", "As", "As", "As", "As", "As", "As", "Ga", "Ga", "Ga", "Ga", "Ga", "As", "As", "Ga", "Ga", "Ga", "As", "As", "Ga", "Ga", "Ga", "Ga", "Ga", "Ga", "Ga", "Ga", "Ga", "Ga", "Rh", "Rh", "Rh", "Rh", "Rh", "Rh", "Rh", "Rh", "Rh", "Rh", "Ga", "Ga", "Ga", "Ga", "Ga", "Ga", "Ga", "Ga", "Ga", "Ga", "Rh", "Rh", "Rh", "Rh", "Rh", "Rh", "Rh", "Rh", "Rh", "Rh", "Ga", "Ga", "Ga", "Ga", "Ga", "Ga", "Ga", "Ga", "Ga", "Ga", "Rh", "Rh", "Rh", "Rh", "Rh", "Rh", "Rh", "Rh", "Rh", "Rh", "Ga", "Ga", "Ga", "Ga", "Ga", "Ga", "Ga", "Ga", "Ga", "Ga"], "cartesian_positions_angstrom": [[-5.238, 0.426, -16.903], [-14.81, 0.427, -16.9], [-5.243, 3.264, -16.886], [-14.807, 3.264, -16.882], [-2.006, 3.242, -16.901], [-8.42, 0.423, -16.797], [-11.628, 0.423, -16.796], [-8.41, 3.255, -16.776], [-11.638, 3.255, -16.774], [-2.005, 0.419, -16.842], [-0.451, 4.638, -15.453], [-3.558, 4.639, -15.451], [-3.552, 1.859, -15.431], [-0.463, 1.86, -15.427], [-6.747, 1.827, -15.342], [-13.298, 1.829, -15.34], [-10.023, 1.844, -15.294], [-10.024, 4.664, -15.254], [-6.75, 4.706, -15.252], [-13.295, 4.704, -15.247], [-15.082, 0.444, -13.944], [-4.965, 0.443, -13.941], [-5.089, 3.278, -13.95], [-14.966, 3.277, -13.948], [-8.381, 0.43, -13.871], [-11.667, 0.429, -13.869], [-8.332, 3.235, -13.84], [-11.716, 3.234, -13.836], [-2.003, 5.777, -13.699], [-3.344, 2.008, -12.644], [-0.668, 2.009, -12.636], [-6.641, 1.836, -12.513], [-13.407, 1.837, -12.511], [-10.024, 1.87, -12.448], [-3.792, 4.676, -12.326], [-0.207, 4.685, -12.327], [-8.763, 4.664, -11.963], [-11.276, 4.665, -11.962], [-1.996, 1.583, -10.173], [-6.066, 1.391, -10.109], [-13.974, 1.389, -10.106], [-10.019, 1.494, -9.974], [-3.992, 5.692, -10.045], [-16.048, 5.688, -10.04], [-8.064, 5.691, -9.834], [-11.976, 5.692, -9.833], [-6.004, 2.805, -8.062], [-14.038, 2.805, -8.061], [-2.003, 2.833, -8.048], [-10.022, 2.875, -7.972], [-4.003, 4.252, -8.05], [-16.041, 4.249, -8.048], [-8.002, 4.209, -7.949], [-12.041, 4.21, -7.949], [-12.029, 0.0, -6.015], [-14.034, 1.418, -6.015], [-8.019, 0.0, -6.015], [-10.024, 1.418, -6.015], [-4.01, 0.0, -6.015], [-6.015, 1.418, -6.015], [0.0, 0.0, -6.015], [-2.005, 1.418, -6.015], [-10.024, 2.835, -4.01], [-12.029, 4.253, -4.01], [-6.015, 2.835, -4.01], [-8.019, 4.253, -4.01], [-2.005, 2.835, -4.01], [-4.01, 4.253, -4.01], [-14.034, 2.835, -4.01], [0.0, 4.253, -4.01], [-8.019, 0.0, -2.005], [-10.024, 1.418, -2.005], [-4.01, 0.0, -2.005], [-6.015, 1.418, -2.005], [0.0, 0.0, -2.005], [-2.005, 1.418, -2.005], [-12.029, 0.0, -2.005], [-14.034, 1.418, -2.005], [-6.015, 2.835, 0.0], [-8.019, 4.253, 0.0], [-2.005, 2.835, 0.0], [-4.01, 4.253, 0.0], [-14.034, 2.835, 0.0], [0.0, 4.253, 0.0], [-10.024, 2.835, 0.0], [-12.029, 4.253, 0.0], [-4.01, 0.0, 2.005], [-6.015, 1.418, 2.005], [0.0, 0.0, 2.005], [-2.005, 1.418, 2.005], [-12.029, 0.0, 2.005], [-14.034, 1.418, 2.005], [-8.019, 0.0, 2.005], [-10.024, 1.418, 2.005], [-2.005, 2.835, 4.01], [-4.01, 4.253, 4.01], [-14.034, 2.835, 4.01], [0.0, 4.253, 4.01], [-10.024, 2.835, 4.01], [-12.029, 4.253, 4.01], [-6.015, 2.835, 4.01], [-8.019, 4.253, 4.01], [0.0, 0.0, 6.015], [-2.005, 1.418, 6.015], [-12.029, 0.0, 6.015], [-14.034, 1.418, 6.015], [-8.019, 0.0, 6.015], [-10.024, 1.418, 6.015], [-4.01, 0.0, 6.015], [-6.015, 1.418, 6.015], [-12.032, 4.255, 8.017], [-8.023, 4.244, 8.016], [-4.011, 4.245, 8.017], [-16.041, 4.255, 8.017], [-10.027, 2.83, 8.024], [-2.007, 2.83, 8.024], [-14.036, 2.84, 8.027], [-6.017, 2.828, 8.03], [-12.043, 5.697, 10.004], [-16.034, 5.697, 10.004], [-8.021, 5.648, 10.029], [-4.016, 5.647, 10.031], [-10.029, 1.415, 10.031], [-6.018, 1.386, 10.03], [-2.008, 1.415, 10.032], [-14.038, 1.456, 10.059], [-8.001, 4.177, 12.011], [-4.04, 4.176, 12.014], [-16.043, 4.321, 12.022], [-12.036, 4.323, 12.023], [-10.047, 2.872, 12.016], [-1.996, 2.871, 12.019], [-14.04, 2.925, 12.063], [-6.02, 2.714, 12.094], [-8.175, 5.5, 14.035], [-2.02, 1.456, 13.997], [-10.022, 1.461, 13.997], [-3.87, 5.497, 14.04], [-15.995, 5.69, 14.058], [-12.086, 5.694, 14.06], [-6.021, 1.164, 14.07], [-14.043, 1.678, 14.168], [-2.89, 4.785, 16.278], [-9.142, 4.786, 16.277], [-15.64, 4.803, 16.319], [-12.433, 4.801, 16.318], [-9.333, 1.998, 16.345], [-2.701, 1.996, 16.346], [-6.017, 2.019, 16.367], [-15.518, 2.009, 16.456], [-12.55, 2.006, 16.457], [-6.015, 4.854, 16.572], [-1.186, 3.426, 17.805], [-10.847, 3.427, 17.805], [-7.649, 3.36, 17.844], [-1.181, 0.583, 17.868], [-4.385, 3.36, 17.847], [-10.852, 0.582, 17.868], [-7.674, 0.584, 17.884], [-4.362, 0.585, 17.884], [-14.036, 3.47, 17.933], [-14.036, 0.58, 17.945], [-2.792, 4.822, 19.312], [-9.242, 4.821, 19.312], [-6.019, 1.976, 19.344], [-6.018, 4.822, 19.342], [-15.667, 4.838, 19.372], [-15.654, 2.003, 19.377], [-12.419, 2.003, 19.377], [-12.407, 4.838, 19.373], [-2.784, 1.993, 19.355], [-9.252, 1.993, 19.354], [-10.812, 3.412, 20.834], [-7.618, 3.408, 20.829], [-4.424, 3.408, 20.83], [-1.228, 3.412, 20.833], [-14.039, 3.412, 20.874], [-10.808, 0.574, 20.864], [-7.619, 0.569, 20.854], [-4.422, 0.569, 20.853], [-1.231, 0.574, 20.864], [-14.039, 0.576, 20.868], [-12.422, 4.831, 22.316], [-9.192, 4.826, 22.312], [-6.02, 4.826, 22.31], [-2.847, 4.826, 22.31], [-15.655, 4.831, 22.315], [-12.421, 1.994, 22.314], [-9.191, 1.993, 22.315], [-6.02, 1.991, 22.305], [-2.848, 1.993, 22.314], [-15.656, 1.994, 22.314], [-10.791, 3.408, 23.755], [-7.59, 3.408, 23.802], [-4.453, 3.408, 23.801], [-1.25, 3.408, 23.754], [-14.039, 3.412, 23.8], [-10.782, 0.574, 23.774], [-7.588, 0.574, 23.819], [-4.455, 0.574, 23.817], [-1.259, 0.574, 23.773], [-14.039, 0.577, 23.767], [-12.402, 4.827, 25.218], [-9.19, 4.828, 25.264], [-6.02, 4.83, 25.322], [-2.85, 4.828, 25.261], [-15.676, 4.828, 25.217], [-12.406, 1.994, 25.218], [-9.188, 1.995, 25.279], [-6.02, 1.99, 25.331], [-2.853, 1.995, 25.276], [-15.671, 1.994, 25.217]]}, "structure_relaxed_in_r2scan": {"lattice_angstrom": [[0.0, 5.671, 0.0], [-16.039, 0.0, 0.0], [4.005, -2.682, 43.566]], "species": ["Rh", "Rh", "Rh", "Rh", "Rh", "Rh", "Rh", "Rh", "Rh", "Rh", "Ga", "Ga", "Ga", "Ga", "Ga", "Ga", "Ga", "Ga", "Ga", "Ga", "Rh", "Rh", "Rh", "Rh", "Rh", "Rh", "Rh", "Rh", "Rh", "Ga", "Ga", "Ga", "Ga", "Ga", "As", "As", "As", "As", "As", "As", "As", "As", "Ga", "Ga", "Ga", "Ga", "Ga", "Ga", "Ga", "Ga", "As", "As", "As", "As", "Ga", "As", "Ga", "As", "Ga", "As", "Ga", "As", "Ga", "As", "Ga", "As", "Ga", "As", "Ga", "As", "Ga", "As", "Ga", "As", "Ga", "As", "Ga", "As", "Ga", "As", "Ga", "As", "Ga", "As", "Ga", "As", "Ga", "As", "Ga", "As", "Ga", "As", "Ga", "As", "Ga", "As", "Ga", "As", "Ga", "As", "Ga", "As", "Ga", "As", "Ga", "As", "Ga", "As", "Ga", "As", "As", "As", "As", "As", "Ga", "Ga", "Ga", "Ga", "Ga", "Ga", "Ga", "Ga", "As", "As", "As", "As", "As", "As", "As", "As", "Ga", "Ga", "Ga", "Ga", "Ga", "As", "As", "Ga", "Ga", "Ga", "As", "As", "Ga", "Ga", "Ga", "Ga", "Ga", "Ga", "Ga", "Ga", "Ga", "Ga", "Rh", "Rh", "Rh", "Rh", "Rh", "Rh", "Rh", "Rh", "Rh", "Rh", "Ga", "Ga", "Ga", "Ga", "Ga", "Ga", "Ga", "Ga", "Ga", "Ga", "Rh", "Rh", "Rh", "Rh", "Rh", "Rh", "Rh", "Rh", "Rh", "Rh", "Ga", "Ga", "Ga", "Ga", "Ga", "Ga", "Ga", "Ga", "Ga", "Ga", "Rh", "Rh", "Rh", "Rh", "Rh", "Rh", "Rh", "Rh", "Rh", "Rh", "Ga", "Ga", "Ga", "Ga", "Ga", "Ga", "Ga", "Ga", "Ga", "Ga"], "cartesian_positions_angstrom": [[-5.246, 0.42, -16.904], [-14.806, 0.42, -16.902], [-5.281, 3.269, -16.874], [-14.774, 3.268, -16.87], [-2.007, 3.233, -16.93], [-8.42, 0.419, -16.775], [-11.633, 0.419, -16.774], [-8.441, 3.253, -16.75], [-11.612, 3.253, -16.748], [-2.006, 0.405, -16.841], [-0.47, 4.619, -15.463], [-3.543, 4.619, -15.464], [-3.576, 1.849, -15.485], [-0.442, 1.848, -15.479], [-6.737, 1.832, -15.333], [-13.315, 1.833, -15.33], [-10.026, 1.81, -15.257], [-10.026, 4.691, -15.188], [-6.751, 4.7, -15.24], [-13.303, 4.699, -15.237], [-15.135, 0.447, -13.917], [-4.913, 0.446, -13.918], [-5.08, 3.286, -13.966], [-14.978, 3.286, -13.959], [-8.292, 0.439, -13.842], [-11.759, 0.44, -13.842], [-8.363, 3.23, -13.808], [-11.688, 3.23, -13.807], [-2.004, 5.767, -13.732], [-3.297, 2.054, -12.733], [-0.717, 2.051, -12.72], [-6.594, 1.855, -12.52], [-13.457, 1.855, -12.518], [-10.025, 1.825, -12.477], [-3.762, 4.661, -12.317], [-0.246, 4.666, -12.314], [-8.771, 4.681, -11.963], [-11.276, 4.681, -11.963], [-1.998, 1.573, -10.168], [-6.066, 1.386, -10.104], [-13.978, 1.385, -10.102], [-10.022, 1.509, -9.983], [-3.977, 5.683, -10.051], [-16.065, 5.681, -10.046], [-8.07, 5.697, -9.82], [-11.974, 5.697, -9.82], [-5.998, 2.803, -8.062], [-14.046, 2.803, -8.061], [-2.002, 2.829, -8.045], [-10.023, 2.874, -7.972], [-4.005, 4.256, -8.045], [-16.038, 4.254, -8.042], [-8.002, 4.208, -7.944], [-12.043, 4.208, -7.944], [-12.029, 0.0, -6.015], [-14.034, 1.418, -6.015], [-8.019, 0.0, -6.015], [-10.024, 1.418, -6.015], [-4.01, 0.0, -6.015], [-6.015, 1.418, -6.015], [0.0, 0.0, -6.015], [-2.005, 1.418, -6.015], [-10.024, 2.835, -4.01], [-12.029, 4.253, -4.01], [-6.015, 2.835, -4.01], [-8.019, 4.253, -4.01], [-2.005, 2.835, -4.01], [-4.01, 4.253, -4.01], [-14.034, 2.835, -4.01], [0.0, 4.253, -4.01], [-8.019, 0.0, -2.005], [-10.024, 1.418, -2.005], [-4.01, 0.0, -2.005], [-6.015, 1.418, -2.005], [0.0, 0.0, -2.005], [-2.005, 1.418, -2.005], [-12.029, 0.0, -2.005], [-14.034, 1.418, -2.005], [-6.015, 2.835, 0.0], [-8.019, 4.253, 0.0], [-2.005, 2.835, 0.0], [-4.01, 4.253, 0.0], [-14.034, 2.835, 0.0], [0.0, 4.253, 0.0], [-10.024, 2.835, 0.0], [-12.029, 4.253, 0.0], [-4.01, 0.0, 2.005], [-6.015, 1.418, 2.005], [0.0, 0.0, 2.005], [-2.005, 1.418, 2.005], [-12.029, 0.0, 2.005], [-14.034, 1.418, 2.005], [-8.019, 0.0, 2.005], [-10.024, 1.418, 2.005], [-2.005, 2.835, 4.01], [-4.01, 4.253, 4.01], [-14.034, 2.835, 4.01], [0.0, 4.253, 4.01], [-10.024, 2.835, 4.01], [-12.029, 4.253, 4.01], [-6.015, 2.835, 4.01], [-8.019, 4.253, 4.01], [0.0, 0.0, 6.015], [-2.005, 1.418, 6.015], [-12.029, 0.0, 6.015], [-14.034, 1.418, 6.015], [-8.019, 0.0, 6.015], [-10.024, 1.418, 6.015], [-4.01, 0.0, 6.015], [-6.015, 1.418, 6.015], [-12.03, 4.258, 8.011], [-8.022, 4.249, 8.014], [-4.012, 4.249, 8.014], [-16.043, 4.258, 8.011], [-10.023, 2.834, 8.022], [-2.011, 2.834, 8.023], [-14.037, 2.848, 8.022], [-6.017, 2.833, 8.03], [-12.046, 5.712, 9.989], [-16.031, 5.712, 9.989], [-8.018, 5.647, 10.033], [-4.02, 5.647, 10.033], [-10.026, 1.416, 10.022], [-6.019, 1.388, 10.026], [-2.012, 1.416, 10.022], [-14.038, 1.467, 10.047], [-7.998, 4.171, 12.008], [-4.042, 4.171, 12.008], [-16.043, 4.331, 11.989], [-12.037, 4.331, 11.989], [-10.05, 2.881, 12.0], [-1.99, 2.88, 12.0], [-14.04, 2.934, 12.052], [-6.02, 2.69, 12.104], [-8.239, 5.474, 14.047], [-1.998, 1.474, 13.979], [-10.042, 1.476, 13.979], [-3.802, 5.473, 14.047], [-15.979, 5.654, 14.057], [-12.1, 5.656, 14.058], [-6.02, 1.115, 14.088], [-14.041, 1.707, 14.184], [-2.907, 4.776, 16.291], [-9.135, 4.776, 16.291], [-15.639, 4.811, 16.321], [-12.442, 4.811, 16.322], [-9.391, 2.002, 16.34], [-2.65, 2.001, 16.34], [-6.021, 1.988, 16.379], [-15.503, 2.023, 16.458], [-12.576, 2.023, 16.46], [-6.02, 4.836, 16.674], [-1.157, 3.434, 17.79], [-10.884, 3.434, 17.791], [-7.671, 3.347, 17.83], [-1.145, 0.586, 17.843], [-4.37, 3.347, 17.832], [-10.896, 0.586, 17.843], [-7.71, 0.586, 17.886], [-4.332, 0.586, 17.886], [-14.04, 3.479, 17.939], [-14.04, 0.575, 17.934], [-2.775, 4.82, 19.29], [-9.267, 4.82, 19.29], [-6.021, 1.972, 19.318], [-6.021, 4.824, 19.353], [-15.659, 4.84, 19.385], [-15.647, 2.005, 19.376], [-12.434, 2.005, 19.376], [-12.422, 4.84, 19.385], [-2.761, 1.992, 19.335], [-9.281, 1.993, 19.334], [-10.81, 3.414, 20.821], [-7.625, 3.405, 20.806], [-4.42, 3.405, 20.807], [-1.232, 3.414, 20.821], [-14.04, 3.414, 20.891], [-10.814, 0.576, 20.862], [-7.628, 0.571, 20.845], [-4.416, 0.572, 20.844], [-1.228, 0.576, 20.862], [-14.04, 0.58, 20.872], [-12.414, 4.831, 22.331], [-9.185, 4.825, 22.303], [-6.022, 4.824, 22.291], [-2.858, 4.825, 22.302], [-15.667, 4.831, 22.331], [-12.411, 1.995, 22.327], [-9.181, 1.994, 22.31], [-6.022, 1.991, 22.29], [-2.862, 1.994, 22.309], [-15.67, 1.994, 22.327], [-10.755, 3.41, 23.75], [-7.573, 3.411, 23.8], [-4.472, 3.41, 23.8], [-1.288, 3.41, 23.748], [-14.04, 3.412, 23.805], [-10.735, 0.576, 23.785], [-7.568, 0.575, 23.817], [-4.477, 0.575, 23.816], [-1.308, 0.576, 23.783], [-14.04, 0.577, 23.756], [-12.391, 4.828, 25.206], [-9.17, 4.826, 25.276], [-6.022, 4.825, 25.335], [-2.874, 4.826, 25.273], [-15.69, 4.828, 25.204], [-12.397, 1.987, 25.203], [-9.166, 1.994, 25.284], [-6.022, 1.993, 25.345], [-2.878, 1.994, 25.281], [-15.684, 1.987, 25.201]]}}], "notes_on_the_results": {"notes": ["the search could add or remove atoms at the chemical potentials given, as if from a reservoir, and the interface energy includes what that gained; had the two crystals been their only source, with pure elements left over, the same cells would give 1.29 J/m², or less if those elements reacted in turn", "the calculated gap is 0.2 to 0.4 eV narrower than the measured one"]}, "run_times": ["structure search with the learned potential PET-MAD, 4 runs (96 to 212 atoms): 567 to 1,342 s each on 16 vCPUs (AMD EPYC).", "r²SCAN relaxation in our DFT code (162 atoms): 369 s on 16 vCPUs (AMD EPYC).", "r²SCAN single point in our DFT code (162 atoms): 589 s on 60 vCPUs (AMD EPYC).", "r²SCAN relaxation in our DFT code (212 atoms): 192 s on 60 vCPUs (AMD EPYC).", "r²SCAN single point in our DFT code (212 atoms): 348 s on 60 vCPUs (AMD EPYC)."]}